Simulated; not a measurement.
{"formula": "Ag2CuPO4", "space_group": "P1", "property": "effective masses", "method": {"name": "r²SCAN without spin–orbit coupling or phonons, as the bare bands' conductivity masses, averaged over each edge's carriers at 300 K", "program": "The DFT code and BoltzTraP2 26.3.1"}, "notes": ["A carrier's mass is the harmonic mean over directions.", "The distance to the next band is the least at one k-point, among the states within 0.1 eV of the edge.", "Coordinates of k are in the reciprocal axes of the conventional cell.", "The remaining notes are on the crystal's structure and ground state.", "r²SCAN binds monovalent Cu in oxides too weakly against divalent Cu and the metal, by about 0.1 eV for each Cu atom in our test against measurement. So it makes Cu₂O unstable against CuO and Cu, though the real one is stable.", "r²SCAN puts Cu's and Ag's filled d levels too high, so such a compound's gap is typically 0.8 to 1.5 eV too narrow, and can close."], "caution": "Some of these results are doubtful; see the notes after them.", "values": {"electron_mass_mₑ": 0.9, "electron_masses_by_direction_mₑ": {"at 31° from the normal to the bc plane": 0.49, "at 26° from b": 1.2, "at 25° from c": 2.1}, "electron_density_of_states_mass_mₑ": 1.1, "effective_density_of_conduction_states_at_300_K_per_cm3": 3e+19, "conduction_bottom_at": "Γ", "distance_to_the_next_conduction_band_eV": 3.56, "hole_mass_mₑ": 3.2, "hole_masses_by_direction_mₑ": {"at 20° from the normal to the ac plane": 1.8, "at 44° from the normal to the ab plane": 4.0, "at 26° from a": 7.3}, "hole_density_of_states_mass_mₑ": 5.0, "effective_density_of_valence_states_at_300_K_per_cm3": 2.8e+20, "valence_top_at": "near k = (−0.32, 0.5, 0.13)", "distance_to_the_next_valence_band_eV": 0.51}, "structure": {"cell": {"a": 4.943, "b": 4.941, "c": 5.217, "alpha": 63.92, "beta": 63.77, "gamma": 84.57}, "sites": [["Ag", "1a", 0, 0, 0], ["Ag", "1a", 0.2493, 0.817, 0.4754], ["Cu", "1a", 0.3914, 0.6081, 0.032], ["P", "1a", 0.6972, 0.2441, 0.5153], ["O", "1a", 0.0062, 0.4254, 0.3734], ["O", "1a", 0.4409, 0.3694, 0.7192], ["O", "1a", 0.6313, 0.2416, 0.2531], ["O", "1a", 0.7284, 0.9109, 0.7309]], "relaxed_in": "r²SCAN", "starting_structure": "a calculated one from the Alexandria database"}, "ground_state": {"method": "r²SCAN", "program": "dft", "energy_above_hull_meV_per_atom": 67, "magnetic_order": "none"}, "notes_on_the_results": {"notes": ["The gap of these bands, 0.68 eV, is well under HSE06's with spin–orbit coupling, 1.60, so their edges may be other states than the real ones, or have other shapes."], "on_the_method": {"known_error": "We have no test on bands as narrow as its holes', whose masses depend strongly on the functional, and whose real carriers often hop as small polarons."}}, "run_times": {"this_property": ["r²SCAN single point with band energies, 5 runs (8 atoms, 240 k-points): from 8 s (bands at 320 k-points) to 14 s (bands at 282 k-points) on 16 vCPUs (AMD EPYC), summing to 58 s.", "r²SCAN single point with band energies (8 atoms, 240 k-points, bands at 1 k-point): 10 s on 4 vCPUs (AMD EPYC).", "BoltzTraP2, band interpolation and Boltzmann transport (8 atoms, 2 bands, 795 irreducible k-points): 21 s on 4 vCPUs (AMD EPYC).", "Together these used 18 vCPU-minutes."]}}